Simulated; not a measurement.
{"formula": "Mn5Co6Si", "space_group": "Immm", "property": "magnetic ground state among collinear orders", "method": {"name": "r²SCAN", "program": "dft", "known_error": "On metals of V to Ni other than oxides and halides in our tests, it told rightly whether a magnet has a net moment or is an antiferromagnet in 82 of 96, made strong magnets' net moments 14% too large on average, and gave moments to 13 of 22 that have no magnetic order. Its competing phases and elements may have used one too. Put on one zero, their energies agreed within 0.13 meV per atom in nine of ten, but about one magnetic run in fifty ended in another state."}, "notes": ["The moments are spins alone, and a site's is that within a sphere whose radius is about 0.4 of its atom's shortest bond.", "A label such as Mn1 counts that element's sites, in the structure's order.", "The polarisation is averaged over about 0.1 eV.", "r²SCAN puts the magnetic metals Cr, Fe and Co too low in energy beside many of their compounds, so one that has been made can seem unstable, most of all where that element is among its competing phases.", "r²SCAN can give a metal moments that are too large, or that the real one lacks, and can choose the wrong order.", "r²SCAN's large moments on Mn made several metals' volumes over 5% too large in our tests."], "caution": "Some of these results are doubtful; see the notes after them.", "values": {"magnetic_order": "ferromagnetic", "kind_of_order_is_decided_in_this_method": true, "net_moment_μB_per_formula_unit": 21.0, "magnetisation_T": 1.81, "site_moments_μB": {"Mn1": 3.08, "Mn2": 2.96, "Mn3": 3.08, "Co1": 1.0, "Co2": 1.18, "Si": -0.1}, "spin_polarisation_at_fermi_level_percent": 100, "whole_band_gap_of_the_insulating_spin_eV": 0.85, "list_of_orders": [{"order": "parallel spins", "energy_meV_per_magnetic_atom": 0}, {"order": "spins opposed in none of the Co1–Mn2 pairs at 2.43 Å, none of the Co2–Mn2 pairs at 2.44 Å, all of the Co2–Mn1 pairs at 2.44 Å and none of the Co2–Mn3 pairs at 2.45 Å", "energy_meV_per_magnetic_atom": 74}, {"order": "spins opposed in none of the Co1–Mn2 pairs at 2.43 Å, none of the Co2–Mn2 pairs at 2.44 Å, none of the Co2–Mn1 pairs at 2.44 Å and 1/3 of the Co2–Mn3 pairs at 2.45 Å", "energy_meV_per_magnetic_atom": 74}, {"order": "spins opposed in all of the Co1–Mn2 pairs at 2.43 Å, all of the Co2–Mn2 pairs at 2.44 Å, none of the Co2–Mn1 pairs at 2.44 Å and none of the Co2–Mn3 pairs at 2.45 Å", "energy_meV_per_magnetic_atom": 180}]}, "structure": {"cell": {"a": 3.99, "b": 5.658, "c": 11.981}, "sites": [["Mn", "2a", 0, 0, 0], ["Mn", "4i", 0, 0, 0.3336], ["Mn", "4j", 0.5, 0, 0.1663], ["Co", "4h", 0, 0.2451, 0.5], ["Co", "8l", 0, 0.2528, 0.1653], ["Si", "2d", 0.5, 0, 0.5]], "relaxed_in": "r²SCAN", "starting_structure": "a calculated one from the Alexandria database"}, "ground_state": {"method": "r²SCAN", "program": "dft", "energy_above_hull_meV_per_atom": 49}, "notes_on_the_results": {"notes": ["By their coarse meshes of k-points, the list's energies can be several meV off.", "This is the lowest state found from 34 collinear starts. The list's distances and energies, per Mn or Co atom, are from rougher runs with fewer k-points, on the structure relaxed from parallel spins. With the two compared states relaxed and with the full k-points, the best other state lies 60 meV per Mn or Co atom higher. The list leaves out further states, from +110 up.", "It is a half-metal, with its gap in the minority spin."]}}